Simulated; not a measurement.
{"formula": "Ru2AuZn9", "space_group": "P4/mmm", "property": "electric field gradients and quadrupole couplings", "method": {"name": "r²SCAN", "program": "dft", "known_error": "In our tests on 74 crystals, 83 quadrupole couplings of various elements lay typically 10% from the measured ones, and within 25% four times in five, though small ones can be far off."}, "notes": ["Spin–orbit coupling is left out, which can move the gradients at and beside Au. In our tests it moved some heavy elements' by next to nothing, and Bi's in Bi₂Se₃ by over half."], "caution": "Some of these results are doubtful; see the notes after them.", "structure": {"cell": {"a": 3.788, "c": 11.632}, "sites": [["Ru", "2g", 0, 0, 0.3467], ["Au", "1a", 0, 0, 0], ["Zn", "1c", 0.5, 0.5, 0], ["Zn", "2e", 0, 0.5, 0.5], ["Zn", "2h", 0.5, 0.5, 0.3338], ["Zn", "4i", 0, 0.5, 0.1779]], "relaxed_in": "r²SCAN", "starting_structure": "a calculated one from the Alexandria database"}, "values": {"sites": null}, "ground_state": {"method": "r²SCAN", "program": "dft", "energy_above_hull_meV_per_atom": 30, "magnetic_order": "none"}, "notes_on_the_results": {"notes": ["The gradients are for atoms at rest. Vzz is the tensor's principal value of largest size, in 10²¹ V/m², and η its asymmetry. C_Q is the size of eQVzz/h, for ¹⁹⁷Au, which has spin 3/2 and Q = +547 mb (Stone, IAEA, INDC(NDS)-0833, 2021). A site's number counts its element's sites in the structure's order. None is given as a value, since a gradient at Au didn't settle.", "The gradient at Au didn't settle, since its Vzz of about +0.78 changes by 0.23 on a coarser mesh of k-points.", "Vzz at other sites: Ru −1.09, Zn1 −0.95, Zn2 +8.24, Zn3 +6.17, Zn4 +2.41.", "At another element's site that isn't called unsure, a coarser mesh of k-points may change the gradient by up to a quarter, or by 0.04 × 10²¹ V/m² where it is small."]}, "run_times": {"this_property": ["r²SCAN single point with electric field gradients (12 atoms, 1,152 k-points, 800 eV cutoff): 42 s on 16 vCPUs (AMD EPYC).", "r²SCAN single point with electric field gradients (12 atoms, 486 k-points, 800 eV cutoff): 68 s on 4 vCPUs (AMD EPYC).", "Together these used 16 vCPU-minutes."]}}